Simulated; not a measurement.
{"material": "amorphous Ti₄₀Al₃₃Hf₂₇ oxide", "nominal_atomic_percent": {"Al": 11.64, "Hf": 9.52, "O": 64.73, "Ti": 14.11}, "how_its_cells_were_made": "The learned potential PET-MAD-S 1.6 cooled 6 melts of about 101 atoms (starting temperature 3600 to 4300 K) at 78 to 94 K/ps, with its pressure corrected to DFT's, to 45% of their starting temperature, and then to 300 K in a few ps. VASP, in r²SCAN+rVV10 without spin, then relaxed each glass's atoms and volume at 0 K. Springs kept the hot anions from pairing. So fast a quench leaves more disorder than a real glass has, and the composition may really crystallise or unmix.", "cells": 6, "density": {"method": "The volume that VASP's r²SCAN+rVV10 gave after the learned potential's quench.", "known_error": "It was 4% from the measured density (root mean square) in 45 oxide glasses and dense films.", "g_per_cm3": 5.41}, "thermal_conductivity": {"method": "Calculated by the harmonic theory of Allen and Feldman, in r²SCAN+rVV10 without spin, by our plane-wave PAW DFT code. That relaxed each cell's atoms again at its volume, to 0.003 eV/Å, and found its force constants by perturbation theory, at 500 eV and Γ. They were interpolated to 4×4×4 wavevectors, with the long-ranged forces of the Born charges. A mode's diffusivity sums its couplings to the others by the heat flux, and we gave that sum's delta function a Gaussian's standard deviation of 1.3 meV, which is four spacings of the lower half of the modes. The modes have Bose–Einstein statistics, and the structure is frozen at every temperature. Anharmonicity, the long free paths of sound waves, any electrons' heat and a film's interfaces are left out.", "known_error": "It usually reads low, and it failed its check on films. For about 55 bulk oxide glasses at room temperature, it gave a median 0.8 of the measured value, and 0.65 to 1.1 for eight in ten. About a quarter of those were measured as diffusivities, which we multiplied by our own heat capacities. For 19 oxide and nitride films the median was 0.8 too, but that range was 0.5 to 1.6, and it predicted the changes between one laboratory's films no better than assuming none. In–Zn and In–Ga–Zn oxides read 0.45 to 0.75, and no oxide of Hf or Zr could be checked. Other temperatures are nearly unchecked, and the cold values can be much lower still, as Si₃N₄'s was at 100 K.", "numerical_tests": "In tests on three to fourteen oxide cells each, other k-points, a higher cutoff or HSE06 moved the value at 300 K by under 2%. Twice the atoms moved Al₂O₃'s by 2%, and SiO₂'s by −1 ± 8%. VASP's force constants, with our own sum, agreed within 3% in two cells.", "cautions": ["Some of these results are doubtful; see the notes after them."], "at_300_k_w_per_m_k": 1.02, "its_standard_error_over_the_cells": 0.02, "by_cell_at_300_k_w_per_m_k": {"1": 1.01, "2": 0.935, "3": 1.06, "4": 1.03, "5": 1.08, "6": 1.03}, "thermal_diffusivity_at_300_k_mm2_per_s": 0.401, "by_temperature_w_per_m_k": {"100 K": 0.425, "150 K": 0.64, "200 K": 0.808, "250 K": 0.933, "300 K": 1.02, "400 K": 1.14, "500 K": 1.21, "600 K": 1.25}, "notes_on_the_results": {"cautions": ["In cells 3 and 6, some interpolated modes away from Γ are imaginary, and are left out.", "In cells 3 and 6, halving or doubling the Gaussian changes the value at 100 K by 13%."]}}, "minimum_thermal_conductivity": {"method": "Cahill and Pohl's formula, for comparison, with the speeds of sound from Voigt's averages of VASP's r²SCAN+rVV10 elastic constants. For those a learned potential proposed how the ions follow a strain.", "known_error": "For about 75 oxides and nitrides, the value at 300 K was a median 1.0 times the measured one, and 0.7 to 1.6 for eight in ten. Such cells' Young's moduli average about a fifth under the measured ones, so the speeds are probably a tenth low.", "longitudinal_and_transverse_speeds_km_per_s": [5.93, 3.14], "at_300_k_w_per_m_k": 1.1, "at_high_temperature_w_per_m_k": 1.3}, "thermodynamics": {"method": "Our harmonic sums over the same r²SCAN+rVV10 modes of our DFT code, at constant volume.", "known_error": "They weren't checked against measurements. They leave out anharmonicity, expansion, the glass transition and the configurational entropy.", "heat_capacity_j_per_g_k": {"100 K": 0.166, "150 K": 0.269, "200 K": 0.355, "250 K": 0.422, "300 K": 0.473, "400 K": 0.54, "500 K": 0.579, "600 K": 0.603}, "vibrational_entropy_at_300_k_j_per_k_and_mole_of_atoms": 16.7, "zero_point_energy_mev_per_atom": 77.9}, "vibrations": {"method": "Our sums over the same harmonic r²SCAN+rVV10 modes and Allen–Feldman diffusivities of our DFT code, with the cells pooled. A participation ratio is 1 where all atoms share a mode's energy equally.", "known_error": "They weren't checked against measurements. In four cells of various glasses, VASP's wavenumbers agreed within about 5 cm⁻¹ (root mean square). So small a cell describes the lowest band poorly, and overstates a localised mode's participation ratio.", "columns": ["per cent of the modes", "their mean diffusivity in mm²/s", "per cent of the conductivity at 300 K", "their mean participation ratio at Γ", "per cent of the infrared intensity at Γ, by the Born charges of every cell"], "by_wavenumber_per_cm": {"0 to 100": [5.7, 0.679, 13.4, 0.18, 0.6], "100 to 200": [14.3, 0.433, 20.9, 0.33, 3.6], "200 to 300": [15.6, 0.412, 20.1, 0.44, 11.0], "300 to 400": [15.3, 0.393, 16.8, 0.44, 17.5], "400 to 500": [14.0, 0.351, 11.9, 0.41, 20.3], "500 to 600": [12.1, 0.311, 7.7, 0.37, 18.9], "600 to 700": [9.0, 0.308, 4.6, 0.31, 13.5], "700 to 800": [7.0, 0.298, 2.8, 0.27, 7.5], "800 to 900": [5.5, 0.252, 1.4, 0.17, 5.0], "900 to 1000": [1.5, 0.168, 0.2, 0.05, 1.8], "1000 to 1100": [0.1, 0.045, 0.0, 0.02, 0.1]}}, "dielectric_response": {"method": "Perturbation theory in r²SCAN+rVV10 by our DFT code, on a shifted 2×2×2 mesh, with the ions' part from the harmonic modes at Γ. One soft mode can dominate that part in a cell, so these are medians over every cell.", "known_error": "These weren't themselves checked against measurements. In 356 oxide cells both constants were a median 2% above those of a method in VASP, whose static constant erred by about 25% against measured oxides. That one was 1.6 to 1.8 times too high for five of nine films with much La or Zr, and only 0.4 to 0.6 of the four highest measured constants, those of Nb₂O₅, SrTa₂O₆, LaLuO₃ and a bismuth borate.", "electronic_dielectric_constant": 4.36, "static_dielectric_constant": 18.0, "mean_born_charges_e": {"Al": 3.16, "Hf": 5.02, "O": -2.33, "Ti": 4.69}}, "run_times": ["r²SCAN+rVV10 relaxation, perturbation theory with a field and Allen–Feldman sums in our DFT code, 6 runs (97 to 102 atoms): 512 to 699 s each on 16 vCPUs (AMD EPYC, Intel Xeon)."]}